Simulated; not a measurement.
{"series": "Wet etching by peracetic acid, as an oxidant, with 3 further water molecules: Si(GeH₃)–H, with H or F on the centre", "what_changes": "the number of F groups on the centre", "about": "These values are gathered from the members' own records, and the series may have further members that aren't given here. A pair of members is compared in the methods that have both. The methods disagree on it if two put it in opposite orders, each by more than any stated margin, and it's otherwise too close to tell if one is within that margin. Signs are counted likewise. A percentage is null where the mean size is within the margin. Agreement between methods doesn't show that they're right.", "quantities": [{"quantity": "the free-energy barrier at 25 °C, in kJ/mol, as the largest rise from the separate reactants, their complex or an intermediate", "methods_and_checks": ["Each cluster is a free molecule, whose name gives the bond that breaks after a dash, or as atoms 1 and 2 of its SMILES, and one step's rate isn't a film's etch rate. The functionals' values are def2-TZVPD single points by PySCF 2.15.1, in SMD water unless another continuum is named, on B3LYP-D4's structures, which a learned potential proposed, and with B3LYP-D4's vibrations. Any CCSD(T) is Psi4 1.11's DLPNO, with MP2's correction to the basis limit and ωB97M-V's solvation. The separate reactants are the cluster alone, and the etchant with its waters, each at 1 mol/L but for water, which is pure. Every method's barrier is along the path whose top is the lowest found by ωB97M-V, though it may start from a minimum beside that path, and every method's highest free energy is on that same path, which needn't be the lowest by the other methods. These calculations missed their check against measurements. ωB97M-V's barriers are 13 kJ/mol (17%) off on average for molecules in water, and order 49 of 53 clearly different pairs rightly, but its differences are about as far off as the measured ones are large. Against films' etch rates it's 27 kJ/mol (30%) off for Si, Ge and their compounds, and 44 (54%) too low for metals' oxides. It orders only 24 of 35 clear pairs of films rightly, and wrongly makes nitride faster than silica in dilute HF, and Ge slower than Si in H₂O₂.", "In our oxidations by peroxides, ωB97M-V is on average 14 kJ/mol (about 12% of the barrier) above CCSD(T) at 100 highest saddles whose O–O is over 1.7 Å, by up to 49, but on average level with it at 292 shorter ones. So a barrier with a long O–O is probably too high, and its choice between two mechanisms with unlike O–O lengths is unreliable.", "The products' complex is the lowest oxidised form that was found, which may lie further steps beyond the last saddle."], "members": [{"member": "SiH₂(GeH₃)–H", "note": "Oxidation in several steps.", "ωB97M-V": 137.8, "PBE0-D3(BJ)": 115.8, "r²SCAN-D4": 85.2, "LC-ωPBE-D3(BJ)": 157.0, "ωB97M-V in C-PCM": 145.8}, {"member": "SiH(GeH₃)F–H", "note": "Oxidation in several steps.", "ωB97M-V": 90.4, "PBE0-D3(BJ)": 73.9, "r²SCAN-D4": 43.0, "LC-ωPBE-D3(BJ)": 104.6, "ωB97M-V in C-PCM": 97.1}, {"member": "Si(GeH₃)F₂–H", "note": "Oxidation in several steps.", "ωB97M-V": 75.5, "PBE0-D3(BJ)": 57.3, "r²SCAN-D4": 25.2, "LC-ωPBE-D3(BJ)": 89.5, "ωB97M-V in C-PCM": 90.1}], "agreement": {"margin": 4.0, "all methods": {"on_each_member's_sign": {"agree": 3, "disagree": 0}, "on_each_pair's_order": {"agree": 3, "disagree": 0}}, "PBE0-D3(BJ) against ωB97M-V": {"on_each_member's_sign": {"agree": 3, "disagree": 0}, "on_each_pair's_order": {"agree": 3, "disagree": 0}, "mean_difference": -18.9, "mean_absolute_difference_as_percent_of_the_mean_size": 18.7, "mean_absolute_difference_in_changes_between_members_as_percent_of_their_mean_size": 8.8}, "r²SCAN-D4 against ωB97M-V": {"on_each_member's_sign": {"agree": 3, "disagree": 0}, "on_each_pair's_order": {"agree": 3, "disagree": 0}, "mean_difference": -50.1, "mean_absolute_difference_as_percent_of_the_mean_size": 49.5, "mean_absolute_difference_in_changes_between_members_as_percent_of_their_mean_size": 8.3}, "LC-ωPBE-D3(BJ) against ωB97M-V": {"on_each_member's_sign": {"agree": 3, "disagree": 0}, "on_each_pair's_order": {"agree": 3, "disagree": 0}, "mean_difference": 15.8, "mean_absolute_difference_as_percent_of_the_mean_size": 15.6, "mean_absolute_difference_in_changes_between_members_as_percent_of_their_mean_size": 8.3}, "ωB97M-V in C-PCM against ωB97M-V": {"on_each_member's_sign": {"agree": 3, "disagree": 0}, "on_each_pair's_order": {"agree": 3, "disagree": 0}, "mean_difference": 9.77, "mean_absolute_difference_as_percent_of_the_mean_size": 9.6, "mean_absolute_difference_in_changes_between_members_as_percent_of_their_mean_size": 12.7}}}, {"quantity": "the path's highest free energy above the separate reactants at 25 °C, in kJ/mol", "methods_and_checks": ["Each cluster is a free molecule, whose name gives the bond that breaks after a dash, or as atoms 1 and 2 of its SMILES, and one step's rate isn't a film's etch rate. The functionals' values are def2-TZVPD single points by PySCF 2.15.1, in SMD water unless another continuum is named, on B3LYP-D4's structures, which a learned potential proposed, and with B3LYP-D4's vibrations. Any CCSD(T) is Psi4 1.11's DLPNO, with MP2's correction to the basis limit and ωB97M-V's solvation. The separate reactants are the cluster alone, and the etchant with its waters, each at 1 mol/L but for water, which is pure. Every method's barrier is along the path whose top is the lowest found by ωB97M-V, though it may start from a minimum beside that path, and every method's highest free energy is on that same path, which needn't be the lowest by the other methods. These calculations missed their check against measurements. ωB97M-V's barriers are 13 kJ/mol (17%) off on average for molecules in water, and order 49 of 53 clearly different pairs rightly, but its differences are about as far off as the measured ones are large. Against films' etch rates it's 27 kJ/mol (30%) off for Si, Ge and their compounds, and 44 (54%) too low for metals' oxides. It orders only 24 of 35 clear pairs of films rightly, and wrongly makes nitride faster than silica in dilute HF, and Ge slower than Si in H₂O₂.", "In our oxidations by peroxides, ωB97M-V is on average 14 kJ/mol (about 12% of the barrier) above CCSD(T) at 100 highest saddles whose O–O is over 1.7 Å, by up to 49, but on average level with it at 292 shorter ones. So a barrier with a long O–O is probably too high, and its choice between two mechanisms with unlike O–O lengths is unreliable.", "The products' complex is the lowest oxidised form that was found, which may lie further steps beyond the last saddle."], "members": [{"member": "SiH₂(GeH₃)–H", "ωB97M-V": 137.8, "PBE0-D3(BJ)": 115.8, "r²SCAN-D4": 85.2, "LC-ωPBE-D3(BJ)": 157.0, "ωB97M-V in C-PCM": 145.8}, {"member": "SiH(GeH₃)F–H", "ωB97M-V": 90.4, "PBE0-D3(BJ)": 73.9, "r²SCAN-D4": 43.0, "LC-ωPBE-D3(BJ)": 104.6, "ωB97M-V in C-PCM": 97.1}, {"member": "Si(GeH₃)F₂–H", "ωB97M-V": 75.5, "PBE0-D3(BJ)": 57.3, "r²SCAN-D4": 25.2, "LC-ωPBE-D3(BJ)": 89.5, "ωB97M-V in C-PCM": 90.1}], "agreement": {"margin": 4.0, "all methods": {"on_each_member's_sign": {"agree": 3, "disagree": 0}, "on_each_pair's_order": {"agree": 3, "disagree": 0}}, "PBE0-D3(BJ) against ωB97M-V": {"on_each_member's_sign": {"agree": 3, "disagree": 0}, "on_each_pair's_order": {"agree": 3, "disagree": 0}, "mean_difference": -18.9, "mean_absolute_difference_as_percent_of_the_mean_size": 18.7, "mean_absolute_difference_in_changes_between_members_as_percent_of_their_mean_size": 8.8}, "r²SCAN-D4 against ωB97M-V": {"on_each_member's_sign": {"agree": 3, "disagree": 0}, "on_each_pair's_order": {"agree": 3, "disagree": 0}, "mean_difference": -50.1, "mean_absolute_difference_as_percent_of_the_mean_size": 49.5, "mean_absolute_difference_in_changes_between_members_as_percent_of_their_mean_size": 8.3}, "LC-ωPBE-D3(BJ) against ωB97M-V": {"on_each_member's_sign": {"agree": 3, "disagree": 0}, "on_each_pair's_order": {"agree": 3, "disagree": 0}, "mean_difference": 15.8, "mean_absolute_difference_as_percent_of_the_mean_size": 15.6, "mean_absolute_difference_in_changes_between_members_as_percent_of_their_mean_size": 8.3}, "ωB97M-V in C-PCM against ωB97M-V": {"on_each_member's_sign": {"agree": 3, "disagree": 0}, "on_each_pair's_order": {"agree": 3, "disagree": 0}, "mean_difference": 9.77, "mean_absolute_difference_as_percent_of_the_mean_size": 9.6, "mean_absolute_difference_in_changes_between_members_as_percent_of_their_mean_size": 12.7}}}, {"quantity": "the free energy of the whole reaction with the neutral reagent, between separate molecules with no explicit water at 25 °C, in kJ/mol", "methods_and_checks": ["Each cluster is a free molecule, whose name gives the bond that breaks after a dash, or as atoms 1 and 2 of its SMILES, and one step's rate isn't a film's etch rate. The functionals' values are def2-TZVPD single points by PySCF 2.15.1, in SMD water unless another continuum is named, on B3LYP-D4's structures, which a learned potential proposed, and with B3LYP-D4's vibrations. Any CCSD(T) is Psi4 1.11's DLPNO, with MP2's correction to the basis limit and ωB97M-V's solvation. The separate reactants are the cluster alone, and the etchant with its waters, each at 1 mol/L but for water, which is pure.", "Against eight measured equilibria, ωB97M-V's net reactions are 28 kJ/mol (109%) too favourable for the four in which HF replaces a borate's OH, and 6 (47%) off on average for the rest."], "members": [{"member": "SiH₂(GeH₃)–H", "ωB97M-V": -410.6, "PBE0-D3(BJ)": -401.9, "r²SCAN-D4": -397.0, "LC-ωPBE-D3(BJ)": -412.1, "CCSD(T)": -419.7, "ωB97M-V in C-PCM": -406.1}, {"member": "SiH(GeH₃)F–H", "ωB97M-V": -443.1, "PBE0-D3(BJ)": -434.1, "r²SCAN-D4": -430.6, "LC-ωPBE-D3(BJ)": -444.4, "CCSD(T)": -451.8, "ωB97M-V in C-PCM": -438.7}, {"member": "Si(GeH₃)F₂–H", "ωB97M-V": -455.9, "PBE0-D3(BJ)": -446.5, "r²SCAN-D4": -443.1, "LC-ωPBE-D3(BJ)": -457.2, "CCSD(T)": -464.3, "ωB97M-V in C-PCM": -451.6}], "agreement": {"margin": 4.0, "all methods": {"on_each_member's_sign": {"agree": 3, "disagree": 0}, "on_each_pair's_order": {"agree": 3, "disagree": 0}}, "PBE0-D3(BJ) against ωB97M-V": {"on_each_member's_sign": {"agree": 3, "disagree": 0}, "on_each_pair's_order": {"agree": 3, "disagree": 0}, "mean_difference": 9.03, "mean_absolute_difference_as_percent_of_the_mean_size": 2.1, "mean_absolute_difference_in_changes_between_members_as_percent_of_their_mean_size": 1.5}, "r²SCAN-D4 against ωB97M-V": {"on_each_member's_sign": {"agree": 3, "disagree": 0}, "on_each_pair's_order": {"agree": 3, "disagree": 0}, "mean_difference": 13.0, "mean_absolute_difference_as_percent_of_the_mean_size": 3.0, "mean_absolute_difference_in_changes_between_members_as_percent_of_their_mean_size": 2.4}, "LC-ωPBE-D3(BJ) against ωB97M-V": {"on_each_member's_sign": {"agree": 3, "disagree": 0}, "on_each_pair's_order": {"agree": 3, "disagree": 0}, "mean_difference": -1.37, "mean_absolute_difference_as_percent_of_the_mean_size": 0.3, "mean_absolute_difference_in_changes_between_members_as_percent_of_their_mean_size": 0.4}, "CCSD(T) against ωB97M-V": {"on_each_member's_sign": {"agree": 3, "disagree": 0}, "on_each_pair's_order": {"agree": 3, "disagree": 0}, "mean_difference": -8.73, "mean_absolute_difference_as_percent_of_the_mean_size": 2.0, "mean_absolute_difference_in_changes_between_members_as_percent_of_their_mean_size": 1.5}, "ωB97M-V in C-PCM against ωB97M-V": {"on_each_member's_sign": {"agree": 3, "disagree": 0}, "on_each_pair's_order": {"agree": 3, "disagree": 0}, "mean_difference": 4.4, "mean_absolute_difference_as_percent_of_the_mean_size": 1.0, "mean_absolute_difference_in_changes_between_members_as_percent_of_their_mean_size": 0.4}}}]}